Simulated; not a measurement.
{"formula": "Mn2Al13", "space_group": "P-1", "property": "surface energy and work function", "of": {"face": "(0 1 1)", "termination": "Al, with 2 Al at 0.39 Å beneath it as cut"}, "method": {"name": "r²SCAN on a slab", "program": "dft", "known_error": "In our r²SCAN tests on four faces of Fe and Ni, work functions were 0.25 to 1.0 eV too low, and Fe's mean surface energy matched measurement; other magnets' are untested."}, "notes": ["The slab was started in the crystal's magnetic order, and no other was tried at the face.", "The surface stress is rough: in our test on one face of a metal, it went from 0.8 to 1.9 N/m with the mesh and the thickness.", "The moments are sizes, for each element's outermost atoms, however deep those lie. Each is within a sphere whose radius is about 0.4 of its atom's shortest bond, so a change in that bond at the face changes the value by that alone.", "The cut breaks 46.0 Al–Al (2.53 to 2.98 Å), 9.7 Mn–Al (2.52 to 2.64 Å) and 2.4 Mn–Mn (2.98 Å) bonds per nm², for the two new faces together.", "The slab is bare and stoichiometric. A learned potential (PET-OMat) chose its cut and starting positions, from which r²SCAN relaxed it. A reconstruction may have been missed, and no other thickness was tried.", "The remaining notes are on the crystal's structure and ground state.", "r²SCAN can give a metal moments that are too large, or that the real one lacks, and can choose the wrong order."], "structure": {"cell": {"a": 4.904, "b": 6.895, "c": 7.454, "alpha": 73.02, "beta": 88.75, "gamma": 76.1}, "sites": [["Mn", "2i", 0.1771, 0.3201, 0.9459], ["Al", "1a", 0, 0, 0], ["Al", "2i", 0.0292, 0.7169, 0.3533], ["Al", "2i", 0.1651, 0.3323, 0.2803], ["Al", "2i", 0.2807, 0.9121, 0.5468], ["Al", "2i", 0.3167, 0.6705, 0.9355], ["Al", "2i", 0.4018, 0.4756, 0.6631], ["Al", "2i", 0.4822, 0.9668, 0.1871]], "relaxed_in": "r²SCAN", "starting_structure": "a calculated one from the Alexandria database", "slab": {"atoms": 60, "thickness_A": 11.3, "surface_cell": {"a": 9.08, "b": 9.81, "gamma": 67.9}}}, "values": {"surface_energy_J_per_m2": 1.26, "work_function_eV": 4.24, "tensile_surface_stress_averaged_over_directions_N_per_m": -0.4, "outer_atoms_move_out_from_slab_middle_A": {"Al": -0.44}, "moment_within_spheres_of_topmost_atoms_μB": {"Mn": 2.67}, "their_moment_within_spheres_in_the_crystal_μB": {"Mn": 2.23}}, "ground_state": {"method": "r²SCAN", "program": "dft", "energy_above_hull_meV_per_atom": 62, "magnetic_order": "antiferromagnetic"}, "run_times": {"this_property": ["The learned potential PET-OMat, first guess at the structure, which DFT may not use (30 atoms): 14 s on 4 vCPUs (AMD EPYC).", "The learned potential PET-OMat, screening and relaxations of candidate slabs, 5 runs: from 77 s (at most 96 atoms, 1 face) to 7.9 min (at most 200 atoms, 4 faces) on 16 vCPUs (AMD EPYC), summing to 19 min.", "r²SCAN relaxation in a fixed cell (60 atoms, 24 k-points, spin-polarised, cell with vacuum, 7 steps): 75 s on 16 vCPUs (AMD EPYC).", "r²SCAN single point, 4 runs (spin-polarised): from 67 s (30 atoms, 462 k-points) to 2.2 min (60 atoms, 48 k-points, cell with vacuum) on 16 vCPUs, summing to 6.9 min.", "r²SCAN relaxation in a fixed cell, 2 runs (60 atoms, spin-polarised, cell with vacuum): 84 s (20 k-points, 6 steps) and 86 s (16 k-points, 7 steps) on 16 vCPUs (AMD EPYC).", "r²SCAN single point, 2 runs (60 atoms, spin-polarised, cell with vacuum): 60 s (36 k-points) and 77 s (42 k-points) on 16 vCPUs (AMD EPYC).", "Together these used 8.7 vCPU-hours.", "These runs were for 3 cuts of its faces together."]}}